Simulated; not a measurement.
{"formula": "SrTeSe2", "space_group": "Pmn2_1", "property": "band gap under pressure", "method": {"name": "r²SCAN+rVV10, from cells of slightly less and more volume with the shape and atoms relaxed, at 0 K", "program": "dft", "known_error": "In our tests of r²SCAN on nine mostly stiff crystals without moments, the gap's dE/d ln V was on average 1.0 eV from the measured one and its dE/dP 7 meV per GPa, though a soft crystal's error per GPa can be many times that."}, "notes": ["The slopes leave out spin–orbit coupling, which can change them.", "The remaining notes are on the crystal's structure and ground state.", "Without spin–orbit coupling, a narrow gap in r²SCAN+rVV10 of a compound of Sb, Te, Hg or Tl can be too wide as well as too narrow."], "caution": "Some of these results are doubtful; see the notes after them.", "structure": {"cell": {"a": 7.893, "b": 4.602, "c": 6.924}, "sites": [["Sr", "2a", 0, 0.2269, 0], ["Te", "2a", 0, 0.5835, 0.4159], ["Se", "4b", 0.2365, 0.7428, 0.1664]], "relaxed_in": "r²SCAN+rVV10", "starting_structure": "a calculated one from the Alexandria database"}, "values": {"gap_slope_with_pressure_meV_per_GPa": -81.8, "gap_slope_with_log_volume_eV": 2.26, "least_direct_gap_slope_with_log_volume_eV": 0.91, "hydrostatic_bulk_modulus_GPa": 27.6}, "ground_state": {"method": "r²SCAN+rVV10", "program": "dft", "energy_above_hull_meV_per_atom": 71, "band_gap_eV": 0.94, "band_gap_with_spin_orbit_eV": 0.85, "magnetic_order": "none"}, "notes_on_the_results": {"notes": ["With 2% less and more volume (steps of 0.02 in ln V), and the shape and atoms relaxed, the pressure changes by +0.58 and −0.53 GPa, which is a bulk modulus of 27.6 GPa. Each 1% of volume changes a by 0.18%, b by 0.52% and c by 0.30%.", "The r²SCAN+rVV10 gap changes by −44 meV when squeezed and by +46 meV when stretched, so dE/d ln V is 2.26 eV and dE/dP is −81.8 meV per GPa.", "The least direct gap changes by −15 meV when squeezed and by +22 meV when stretched, so its dE/d ln V is 0.91 eV and its dE/dP is −33.0 meV per GPa.", "A slope of under 1 eV in the volume is within the method's error, so even its sign is unsure."]}, "run_times": {"this_property": ["r²SCAN+rVV10 relaxation in a fixed cell, 8 runs (8 atoms, 144 k-points): from 16 s (4 steps) to 26 s (6 steps) on 16 vCPUs, summing to 2.7 min.", "r²SCAN+rVV10 single point with band energies, 3 runs (8 atoms): from 23 s (54 k-points, bands at 41 k-points) to 28 s (90 k-points, bands at 57 k-points) on 4 vCPUs (AMD EPYC), summing to 79 s.", "Together these used 49 vCPU-minutes."]}}